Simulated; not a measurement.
{"formula": "Ti5VC6", "space_group": "C2/m", "property": "shifts of the vibrations at Γ with pressure", "method": {"name": "harmonic modes at Γ, from force constants by perturbation theory in r²SCAN, in cells with 2% less and more volume, with the shape and atoms relaxed", "program": "The DFT code, with our own scripts for the modes and their slopes", "known_error": "In our only test on a metal, Sb, the slope was nearly twice the measured one, while in 14 insulators without moments, half of 62 measured slopes, all under 10 cm⁻¹ per GPa, were met within 0.4."}, "notes": ["A Grüneisen parameter is −d ln ν/d ln V, and a slope is that times the frequency over the bulk modulus, both at zero pressure and 0 K.", "In our tests on 20 non-magnetic metals in r²SCAN, 1.5 times the k-points along each axis changed the highest line's Grüneisen parameter by 3% or less in 18, and by 10 and 14% in the other two.", "In our tests, two codes' Grüneisen parameters differed by up to 0.15 for lines above 170 cm⁻¹, and mostly by up to 0.4 for those from 90 to 150, and none under 90 was compared.", "The cell's angles change too, so the axes' changes needn't add up to the volume's.", "The k-points can move a metal's low modes far: in our tests a denser mesh raised one by half in one metal, and made a large imaginary one real in another."], "caution": "Some of these results are doubtful; see the notes after them.", "values": {"highest_mode_slope_cm-1_per_GPa": 3.0, "highest_mode_gruneisen_parameter": 1.11, "least_gruneisen_parameter_of_modes_from_50_cm-1": 1.11, "modes": [{"frequency_cm-1": 217, "symmetry": "Bu", "allowed_in": "infrared", "gruneisen_parameter": 3.84, "slope_cm-1_per_GPa": 3.1, "kinetic_energy_and_motion": "V 64%, Ti 32%"}, {"frequency_cm-1": 234, "symmetry": "Au", "allowed_in": "infrared", "gruneisen_parameter": 2.76, "slope_cm-1_per_GPa": 2.4, "kinetic_energy_and_motion": "Ti 54%, V 45%"}, {"frequency_cm-1": 238, "symmetry": "Bu", "allowed_in": "infrared", "gruneisen_parameter": 2.73, "slope_cm-1_per_GPa": 2.4, "kinetic_energy_and_motion": "Ti 55%, V 44%"}, {"frequency_cm-1": 277, "symmetry": "Bg", "allowed_in": "Raman", "gruneisen_parameter": 2.32, "slope_cm-1_per_GPa": 2.4, "kinetic_energy_and_motion": "Ti 99%"}, {"frequency_cm-1": 279, "symmetry": "Bu", "allowed_in": "infrared", "gruneisen_parameter": 2.28, "slope_cm-1_per_GPa": 2.3, "kinetic_energy_and_motion": "Ti 85%"}, {"frequency_cm-1": 293, "symmetry": "Au", "allowed_in": "infrared", "gruneisen_parameter": 2.15, "slope_cm-1_per_GPa": 2.3, "kinetic_energy_and_motion": "Ti 76%, V 24%"}, {"frequency_cm-1": 309, "symmetry": "Bg", "allowed_in": "Raman", "gruneisen_parameter": 1.84, "slope_cm-1_per_GPa": 2.1, "kinetic_energy_and_motion": "Ti 100%"}, {"frequency_cm-1": 311, "symmetry": "Bu", "allowed_in": "infrared", "gruneisen_parameter": 1.83, "slope_cm-1_per_GPa": 2.1, "kinetic_energy_and_motion": "Ti 85%"}, {"frequency_cm-1": 317, "symmetry": "Ag", "allowed_in": "Raman", "gruneisen_parameter": 1.69, "slope_cm-1_per_GPa": 2.0, "kinetic_energy_and_motion": "Ti 100%"}, {"frequency_cm-1": 340, "symmetry": "Bg", "allowed_in": "Raman", "gruneisen_parameter": 1.38, "slope_cm-1_per_GPa": 1.7, "kinetic_energy_and_motion": "Ti 99%"}, {"frequency_cm-1": 380, "symmetry": "Bu", "allowed_in": "infrared", "gruneisen_parameter": 1.42, "slope_cm-1_per_GPa": 2.0, "kinetic_energy_and_motion": "Ti 81%, V 19%"}, {"frequency_cm-1": 385, "symmetry": "Au", "allowed_in": "infrared", "gruneisen_parameter": 1.39, "slope_cm-1_per_GPa": 2.0, "kinetic_energy_and_motion": "Ti 84%, V 15%"}, {"frequency_cm-1": 387, "symmetry": "Ag", "allowed_in": "Raman", "gruneisen_parameter": 1.42, "slope_cm-1_per_GPa": 2.0, "kinetic_energy_and_motion": "Ti 100%"}, {"frequency_cm-1": 392, "symmetry": "Bg", "allowed_in": "Raman", "gruneisen_parameter": 1.42, "slope_cm-1_per_GPa": 2.0, "kinetic_energy_and_motion": "Ti 99%"}, {"frequency_cm-1": 459, "symmetry": "Bu", "allowed_in": "infrared", "gruneisen_parameter": 1.32, "slope_cm-1_per_GPa": 2.2, "kinetic_energy_and_motion": "Ti 88%"}, {"frequency_cm-1": 520, "symmetry": "Bu", "allowed_in": "infrared", "gruneisen_parameter": 1.82, "slope_cm-1_per_GPa": 3.5, "kinetic_energy_and_motion": "C 83%, Ti 16%; stretches Ti–C"}, {"frequency_cm-1": 522, "symmetry": "Bu", "allowed_in": "infrared", "gruneisen_parameter": 1.76, "slope_cm-1_per_GPa": 3.4, "kinetic_energy_and_motion": "C 83%, Ti 17%; stretches Ti–C"}, {"frequency_cm-1": 523, "symmetry": "Au", "allowed_in": "infrared", "gruneisen_parameter": 1.83, "slope_cm-1_per_GPa": 3.5, "kinetic_energy_and_motion": "C 83%, Ti 17%; stretches Ti–C"}, {"frequency_cm-1": 556, "symmetry": "Bg", "allowed_in": "Raman", "gruneisen_parameter": 1.45, "slope_cm-1_per_GPa": 3.0, "kinetic_energy_and_motion": "C 99%; stretches V–C and Ti–C"}, {"frequency_cm-1": 568, "symmetry": "Ag", "allowed_in": "Raman", "gruneisen_parameter": 1.46, "slope_cm-1_per_GPa": 3.0, "kinetic_energy_and_motion": "C 100%"}, {"frequency_cm-1": 600, "symmetry": "Bu", "allowed_in": "infrared", "gruneisen_parameter": 1.5, "slope_cm-1_per_GPa": 3.3, "kinetic_energy_and_motion": "C 94%; stretches Ti–C"}, {"frequency_cm-1": 601, "symmetry": "Bg", "allowed_in": "Raman", "gruneisen_parameter": 1.36, "slope_cm-1_per_GPa": 3.0, "kinetic_energy_and_motion": "C 100%; stretches Ti–C"}, {"frequency_cm-1": 602, "symmetry": "Au", "allowed_in": "infrared", "gruneisen_parameter": 1.4, "slope_cm-1_per_GPa": 3.1, "kinetic_energy_and_motion": "C 96%; stretches Ti–C"}, {"frequency_cm-1": 603, "symmetry": "Bu", "allowed_in": "infrared", "gruneisen_parameter": 1.41, "slope_cm-1_per_GPa": 3.1, "kinetic_energy_and_motion": "C 94%; stretches Ti–C"}, {"frequency_cm-1": 603, "symmetry": "Ag", "allowed_in": "Raman", "gruneisen_parameter": 1.38, "slope_cm-1_per_GPa": 3.0, "kinetic_energy_and_motion": "C 100%; stretches Ti–C"}, {"frequency_cm-1": 605, "symmetry": "Bg", "allowed_in": "Raman", "gruneisen_parameter": 1.4, "slope_cm-1_per_GPa": 3.1, "kinetic_energy_and_motion": "C 100%; stretches Ti–C"}, {"frequency_cm-1": 607, "symmetry": "Bu", "allowed_in": "infrared", "gruneisen_parameter": 1.33, "slope_cm-1_per_GPa": 3.0, "kinetic_energy_and_motion": "C 99%; stretches Ti–C"}, {"frequency_cm-1": 617, "symmetry": "Bg", "allowed_in": "Raman", "gruneisen_parameter": 1.44, "slope_cm-1_per_GPa": 3.3, "kinetic_energy_and_motion": "C 99%; stretches Ti–C"}, {"frequency_cm-1": 675, "symmetry": "Ag", "allowed_in": "Raman", "gruneisen_parameter": 1.27, "slope_cm-1_per_GPa": 3.1, "kinetic_energy_and_motion": "C 100%"}, {"frequency_cm-1": 682, "symmetry": "Ag", "allowed_in": "Raman", "gruneisen_parameter": 1.23, "slope_cm-1_per_GPa": 3.1, "kinetic_energy_and_motion": "C 100%; stretches Ti–C"}, {"frequency_cm-1": 683, "symmetry": "Au", "allowed_in": "infrared", "gruneisen_parameter": 1.22, "slope_cm-1_per_GPa": 3.1, "kinetic_energy_and_motion": "C 99%; stretches Ti–C"}, {"frequency_cm-1": 695, "symmetry": "Au", "allowed_in": "infrared", "gruneisen_parameter": 1.22, "slope_cm-1_per_GPa": 3.1, "kinetic_energy_and_motion": "C 99%; stretches Ti–C"}, {"frequency_cm-1": 749, "symmetry": "Ag", "allowed_in": "Raman", "gruneisen_parameter": 1.11, "slope_cm-1_per_GPa": 3.0, "kinetic_energy_and_motion": "C 100%; stretches Ti–C"}], "bulk_modulus_GPa": 273, "percent_change_of_axes_for_1_percent_of_volume": {"a": 0.33, "b": 0.33, "c": 0.33}}, "structure": {"cell": {"a": 5.259, "b": 9.108, "c": 5.26, "beta": 109.47}, "sites": [["Ti", "2a", 0, 0, 0], ["Ti", "4g", 0, 0.333, 0], ["Ti", "4h", 0, 0.1665, 0.5], ["V", "2d", 0, 0.5, 0.5], ["C", "4i", 0.2537, 0, 0.7474], ["C", "8j", 0.2466, 0.3356, 0.7465]], "relaxed_in": "r²SCAN", "starting_structure": "a calculated one from the Alexandria database"}, "ground_state": {"method": "r²SCAN", "program": "dft", "energy_above_hull_meV_per_atom": 6, "magnetic_order": "none"}, "notes_on_the_results": {"notes": ["If it's really a metal, free electrons largely hide the infrared lines.", "A separate calculation of its harmonic spectrum, by frozen waves, found no imaginary mode at its own wavevectors."]}, "run_times": {"this_property": ["r²SCAN relaxation in a fixed cell, 7 runs (12 atoms, 768 k-points): from 17 s (1 step) to 37 s (3 steps) on 16 vCPUs (Intel Xeon), summing to 3.0 min.", "r²SCAN DFPT Γ-point phonons with their ground state, 3 runs (12 atoms, 768 k-points): 34 to 42 min each on 16 vCPUs (Intel Xeon), summing to 1.9 h.", "Together these used 31 vCPU-hours."]}}